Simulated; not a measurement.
{"formula": "Ba2NbO3N", "space_group": "Immm", "property": "orbital make-up of the electronic states", "method": {"name": "r²SCAN, with Löwdin's projections of the states", "program": "our DFT code", "known_error": "In our tests on 61 crystals, our DFT code and VASP agreed within 0.05 eV on a centre and 1 point on a share nine times in ten, but another choice of orbitals often changes a share by 10 to 60% of itself, and typically moves a centre by 0.1 eV, or by 0.3 for an early metal's d and 0.7 for a metal's p."}, "notes": ["Our DFT code projects the states on free atoms' orbitals, made orthogonal by Löwdin's method, and our own script averages over energy, so counts and shares are approximate.", "A shell's centre is the mean energy of the middle 80% of its filled states, over all its element's atoms, and its marks are the means around their 10% and 90% points. Its count includes its share of the bonds, so a formally empty shell has one too.", "What a shell has below the lowest energy that is counted, as in the 2s bands of N, O and F, is left out, so its count can be short.", "Energies are from the valence-band top, and states are counted down to −12 eV, or −17 for Ba 5p. A shell may have gaps between its marks, so its centre is a mean and needn't be a level. Weight in a distant band can pull a mark far out, and the centre too.", "The shares of the highest filled and the lowest empty state are means over any states that are degenerate with them. Those within 0.3 eV can differ, since a flatter band nearby can outweigh that state.", "The rest of the states lies in shells that aren't named, such as most elements' outer s, or in no orbital, as between the atoms. Most metals' empty p shells aren't projected on, so their neighbours' counts and shares take in part of that weight.", "The empty d shell of Ba is projected on for the shares, and not for the counts.", "The d shell of Ba is wide enough to take in part of the neighbours' states, so its weight in the filled states can be too high.", "These states are calculated without spin–orbit coupling, which would split Ba 5p."], "caution": "The crystal's structure or ground state is in some doubt; see the notes after the results.", "values": {"filled_shells": {"Ba 5p": {"electrons_per_atom": 5.9, "centre_eV": -12.07, "lower_mark_eV": -12.7, "upper_mark_eV": -10.7}, "Nb 4d": {"electrons_per_atom": 2.7, "centre_eV": -4.03, "lower_mark_eV": -5.6, "upper_mark_eV": -1.8}, "O 2p": {"electrons_per_atom": 5.1, "centre_eV": -3.23, "lower_mark_eV": -4.9, "upper_mark_eV": -1.8}, "N 2p": {"electrons_per_atom": 4.3, "centre_eV": -1.73, "lower_mark_eV": -4.2, "upper_mark_eV": -0.6}}, "shares_within_0.3_eV_of_the_valence_band_top_percent": {"N 2p": 80, "O 2p": 10, "Nb 4d": 4, "Ba 5d": 1, "the rest": 5}, "shares_within_0.3_eV_of_the_conduction_band_bottom_percent": {"Nb 4d": 87, "N 2p": 5, "Ba 5d": 5, "O 2p": 2, "the rest": 1}, "shares_of_the_highest_filled_state_percent": {"N 2p": 84, "O 2p": 12, "the rest": 4}, "shares_of_the_lowest_empty_state_percent": {"Nb 4d": 95, "Ba 5d": 5, "the rest": 1}}, "structure": {"cell": {"a": 4.102, "b": 4.116, "c": 13.481}, "sites": [["Ba", "4i", 0, 0, 0.3546], ["Nb", "2a", 0, 0, 0], ["O", "2b", 0, 0.5, 0.5], ["O", "4i", 0, 0, 0.1511], ["N", "2d", 0.5, 0, 0.5]], "relaxed_in": "r²SCAN", "starting_structure": "a calculated one from the Alexandria database"}, "ground_state": {"method": "r²SCAN", "program": "our DFT code", "energy_above_hull_meV_per_atom": 44, "magnetic_order": "none"}, "notes_on_the_results": {"notes": ["The highest energy at which Ba 5p holds most of the states is −11.09 eV, and the next band begins 4.50 eV above that.", "The remaining notes are on the crystal's structure and ground state.", "The crystal lies 44 meV per atom above another structure of this formula, one from OQMD in space group Cmcm.", "At its size, the gap in r²SCAN is typically 20 to 40% too narrow, by our tests, and can be under half the real one."]}, "run_times": {"this_property": ["Our DFT code, r²SCAN single point with density of states, 2 runs (7 atoms, 8×8×8 k-mesh, 14×14×14 k-mesh for the density of states): 13 s each on 16 vCPUs (AMD EPYC).", "Of these, the runs added for the analysis of the shells (methods run: r²SCAN) used 3.5 vCPU-minutes.", "Of these, the runs added for the analysis of the band edges (methods run: r²SCAN) used 3.5 vCPU-minutes.", "A calculation may also rest on runs that weren't added for it."]}}